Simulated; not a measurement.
{"step": "SiClOC(CH3)(CHC(CH3)(O))* → SiOC(CH3)(CHC(CH3)(O))* + Cl*", "face": "CoSi₂(111)", "about": "Part of a network of reactions for the thermal atomic layer deposition of CoSi2 on itself. The slab was cut from the crystal at rev-vdW-DF2's lattice (a = 5.349 Å), and is 10.7 Å thick, with its lowest 50% of atoms held and Si outermost. In rev-vdW-DF2 it had the lowest surface energy of 18 endings of 9 low-index faces that aren't polar, each in its smallest cell, at chemical potentials midway between those of the film's equilibria with its two neighbouring solids. In rev-vdW-DF2's tests of this slab with Cl, CO and an adatom, a finer k-mesh than the energies' moved an energy of adsorption by up to 0.02 eV (1.6%), a wider cell (where the site was the same) by 0.01 eV (1.2%), and more held layers by 0.09 eV (7.5%), where the percentages are of those energies' mean size.", "method": "Plane-wave PAW DFT in our DFT code. rev-vdW-DF2 made the structures and vibrations, from starts that learned potentials proposed, and r²SCAN+rVV10, optB88-vdW and RPBE are single points on those structures. optB88-vdW is close kin to rev-vdW-DF2, so their agreement shows little, and RPBE has no dispersion, so it binds large fragments too weakly. A star marks what is adsorbed. Each fragment is alone in its cell on a clean face, where a film that grows is crowded and rough. Energies are electronic, with no zero-point energy unless they say so. The slab is Co36Si72, with its lowest 54 atoms held, in a cell of 1.12 nm² by 27.5 Å, with a dipole correction. Its k-mesh is 2×2 shifted for structures and 3×3 shifted for energies, which are extrapolated from a Gaussian smearing of 0.2 eV. Each energy had a search for lower electronic states. rev-vdW-DF2's also tested for a magnet, and the other methods have spin only where it found one. Wavenumbers are with the slab held still, so by the reduced mass the stretch of a bond to one of its atoms is too low, by up to about half where that atom is much the lighter. Reactants and products are each at their lowest found, and apart, from runs that aren't among those timed here. Atoms count as bonded within 1.22 times the sum of their covalent radii plus 0.1 Å, and hollows of different stacking aren't told apart.", "search": "The learned potential PET-MAD began 18 scans and 40 guesses with the bonds half made, and refined the lowest, which it also tried at 24 other places. Another learned potential climbed from 32 copies of the lowest tops. DFT tried 4 of the lowest paths, and a lower one may exist. Moves between sites and conformers are taken to be faster than the step. One calculator jumped between all these structures, which is the likely cause of any warning on its trajectory's energy.", "known_errors": ["Against 15 barriers of small molecules on Ru, Rh, Ir and NiAl, derived from measurements (three are those of functionals that match molecular beams, one of them RPBE), the mean absolute error was 0.41 eV (46% of the mean size) in rev-vdW-DF2, 0.50 (55%) in r²SCAN+rVV10, 0.35 (39%) in optB88-vdW and 0.16 (18%) in RPBE. On average rev-vdW-DF2 put the 7 from the gas 0.56 eV (77%) too low, the 5 splittings on the surface 0.29 eV (31%) too low and the 3 recombinations 0.28 eV (22%) too high. In rev-vdW-DF2, 29 differences between them of over 0.2 eV (0.87 on average) were 58% off, and 86% had the right sign. So rev-vdW-DF2 missed our pass mark (0.2 eV and 25%, with differences under 50% off and 85% right in sign). RPBE met it. Trends between faces are barely tested. No measured case had a halogen, a precursor or a large ligand, or was on Mo or a silicide.", "A random 162 steps were searched again on PET-MAD alone, about three times as hard and from another seed. In rev-vdW-DF2 its top was over 0.1 eV lower (about 14% of a typical barrier) in 24, and that much higher in 11. Only 10 of the lower ones were converged saddles that lead to the products, and those were at most 0.5 eV lower.", "As a test of the program alone, VASP made r²SCAN+rVV10 single points on the same structures for 1099 steps of smaller fragments without spin. Its barriers differed from our DFT code's by a mean 0.004 eV (0.6% of their mean size), and by at most 0.03."], "outcome": "The top is a saddle that was converged on DFT's forces, with a negative curvature along its mode. DFT relaxations from its two sides gave the structures before and after it. Those could stop at 0.05 eV/Å, so either may be a shelf and no true minimum.", "top_above_the_reactants_eV": {"rev-vdW-DF2": 1.01, "r²SCAN+rVV10": 1.13, "optB88-vdW": 1.02, "RPBE": 1.16, "range": "0.15 eV, 14% of their mean size (0.12 eV without RPBE)"}, "reaction_energy_eV": {"rev-vdW-DF2": 0.51, "r²SCAN+rVV10": 0.42, "optB88-vdW": 0.57, "RPBE": -0.12, "range": "0.69 eV, 170% of their mean size (0.15 eV without RPBE)", "signs": "differ, but only by RPBE's"}, "rates": {"about": "By transition-state theory, at kT/h over the highest in free energy of the top and the two sides, with no tunnelling, diffusion or count of equivalent paths. Where two fragments meet, a constant is per site, and is to be multiplied by both coverages. The adsorbate's atoms vibrate harmonically on a rigid slab, with imaginary modes and those under 50 cm⁻¹ raised to that, which understates the entropy of what is loosely bound.", "°C": [200, 300, 400], "forward": {"rev-vdW-DF2_zero_point_change_to_the_top_eV": -0.03, "rev-vdW-DF2_prefactor_over_the_top_at_300_°C_per_s": "3.8e+12", "log10_rate_constant_per_s": {"rev-vdW-DF2": [2.1, 4.0, 5.3], "r²SCAN+rVV10": [0.8, 2.9, 4.4], "optB88-vdW": [2.0, 3.9, 5.2], "RPBE": [0.5, 2.6, 4.1], "range": [1.6, 1.4, 1.2], "range_without_RPBE": [1.3, 1.1, 0.9]}}, "backward": {"rev-vdW-DF2_zero_point_change_to_the_top_eV": -0.02, "rev-vdW-DF2_prefactor_over_the_top_at_300_°C_per_s": "1.8e+11", "log10_rate_constant_per_s": {"rev-vdW-DF2": [6.1, 7.0, 7.6], "r²SCAN+rVV10": [3.9, 5.2, 6.1], "optB88-vdW": [6.7, 7.5, 8.0], "RPBE": [-2.2, 0.1, 1.8], "range": [8.9, 7.4, 6.2], "range_without_RPBE": [2.8, 2.3, 1.9]}}}, "in_rev-vdW-DF2": {"apart": {"SiClOC(CH3)(CHC(CH3)(O))*": "O to 1 Si; C to 1 Co; C to 1 Si; Si to 1 Co and 2 Si", "SiOC(CH3)(CHC(CH3)(O))*": "O to 1 Si; Si to 3 Co and 4 Si", "Cl*": "Cl to 1 Co and 1 Si"}, "along_the_path": {"before": {"eV_against_the_top_on_the_structures_mesh": -1.03, "parting_Si15–Cl16_Å": 2.07, "bonded": "O to 1 Si; C to 1 Co; C to 1 Si; Si to 1 Co and 2 Si"}, "top": {"eV_against_the_top_on_the_structures_mesh": 0.0, "parting_Si15–Cl16_Å": 3.12, "bonded": "C to 1 Si (×2); O to 1 Si; C to 1 Co; Si to 1 Co and 2 Si; Cl to 1 Si"}, "after": {"eV_against_the_top_on_the_structures_mesh": -0.18, "parting_Si15–Cl16_Å": 3.38, "bonded": "C to 1 Si (×2); O to 1 Si; C to 1 Co; Si to 1 Co and 2 Si; Cl to 1 Co and 1 Si"}}, "at_the_top": {"bonds_to_the_slab_Å": {"C5–Si(s)": [2.43], "O6–Si(s)": [1.73], "C7–Co(s)": [2.26], "C9–Si(s)": [1.94], "Si15–Co(s)": [2.24], "Si15–Si(s)": [2.42, 2.79], "Cl16–Si(s)": [2.19]}, "own_bonds_Å": {"C1–C5": 1.49, "C5–O6": 1.37, "C5–C7": 1.4, "C7–C9": 1.52, "C9–C10": 1.51, "C9–O14": 1.45, "O14–Si15": 1.67}, "bader_charge_e": -1.76, "bader_charges_e": {"C1": 0.02, "C5": 0.49, "O6": -1.31, "C7": -0.13, "C9": -0.1, "C10": 0.04, "O14": -1.3, "Si15": 1.02, "Cl16": -0.68}, "work_function_eV": {"clean": 5.15, "with_it": 4.72}, "d_band_centre_of_the_bonded_atoms_when_clean_eV": -1.26, "largest_move_of_a_slab_atom_Å": 0.29, "wavenumbers_cm-1": "61i 79 90 105 115 146 176 190 207 223 224 242 260 261 293 341 367 405 446 517 582 635 739 809 857 877 916 977 1005 1031 1071 1129 1170 1299 1345 1351 1387 1403 1415 1428 1466 2909 2938 2959 3004 3012 3027 3035", "structure_Å": "C1 0.00 0.00 2.57; H2 0.96 0.15 2.05; H3 0.24 -0.36 3.58; H4 -0.53 0.96 2.65; C5 -0.81 -1.08 1.92; O6 -0.11 -2.25 1.76; C7 -2.19 -0.96 1.79; H8 -2.56 0.04 2.08; C9 -3.30 -1.99 1.92; C10 -2.98 -3.19 2.78; H11 -3.83 -3.88 2.80; H12 -2.75 -2.86 3.81; H13 -2.10 -3.72 2.38; O14 -4.43 -1.28 2.51; Si15 -5.65 -0.66 1.56; Cl16 -7.55 -3.09 2.01; Si(s) 0.25 -2.24 0.07; Co(s) -1.67 -0.95 -0.41; Si(s) -3.64 -2.23 0.03; Co(s) -5.52 -1.11 -0.63; Si(s) -7.46 -2.14 0.04; Si(s) -5.52 1.23 0.06"}}, "run_times": ["a search for a fragment's poses with the learned potential PET-MAD (124 atoms): 1,559 s on 16 vCPUs (AMD EPYC).", "a search for a step's saddles with the learned potential PET-MAD (124 atoms): 2,719 s on 16 vCPUs (AMD EPYC).", "rev-vdW-DF2 search for a saddle and its ends in our DFT code, with the learned potential PET-MAD choosing the steps, 2 runs (124 atoms): 783 to 1,464 s each on 16 vCPUs (AMD EPYC).", "rev-vdW-DF2 relaxation of a slab in our DFT code (108 atoms): 32 s on 16 vCPUs (AMD EPYC).", "rev-vdW-DF2 single point on a slab in our DFT code, with a search for lower electronic states, 3 runs (108 to 124 atoms): 19 to 567 s each on 16 vCPUs (AMD EPYC).", "r²SCAN+rVV10 single point on a slab in our DFT code, with a search for lower electronic states, 2 runs (108 to 124 atoms): 115 to 233 s each on 16 vCPUs (AMD EPYC).", "optB88-vdW single point on a slab in our DFT code, with a search for lower electronic states, 2 runs (108 to 124 atoms): 45 to 135 s each on 16 vCPUs (AMD EPYC, Intel Xeon).", "RPBE single point on a slab in our DFT code, with a search for lower electronic states, 2 runs (108 to 124 atoms): 34 to 62 s each on 16 vCPUs (AMD EPYC, Intel Xeon).", "searches for saddles and their ends with a learned potential, and not DFT (124 atoms): 11 s on one shared H100.", "rev-vdW-DF2 force constants of an adsorbate by finite differences in our DFT code, 3 runs (124 atoms): 632 to 914 s each on 16 vCPUs (AMD EPYC)."]}